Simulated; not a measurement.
{"material": "amorphous SiO₂/largely crystalline HfO₂ with an oxide layer of 75% Ag and 25% Be", "family": "dipole layers between amorphous silica and largely crystalline hafnia", "design": {"dopant": "Be", "codopant": "Ag", "share": 75}, "added_cations_1e14_per_cm2": {"Ag": 5.44, "Be": 1.81}, "method": "Learned potentials made this structure. NEP89 quenched the two films, and PET-MAD relaxed them, and then, with every mass set to 25 u, melted the middle of the stack at 5000 K, held it at 3200 K for 4.5 ps, cooled it to 1400 K in 9 ps and then to 100 K, and relaxed it. r²SCAN at 500 eV (PAW, Γ point, dipole correction) then relaxed it for up to 12 steps, towards 0.12 eV/Å. Atoms tagged 0 stayed where the potentials put them, and those tagged 2 moved as one body. The undoped stacks' and crystalline oxides' values were calculated beforehand in the DFT code, with the same PAW files. A threshold shift is the vacuum step of a blank, which is the same stack with a layer of HfO₂, less this stack's.", "check_against_measurements": "This method missed its check: for six elements, differences between mean shifts were 0.32 V off, where 0.25 was allowed and predicting no change gives 0.44. That supports a large change's direction, and not its size. The other quantities are unchecked. No measured shift was compared for Ag. No measured shift was compared for Be.", "limits": "There is no silicon channel, gate metal or fixed charge, and the layer was put at the interface by hand. The potentials have no explicit long-range electrostatics. PET-MAD's energies favour large dipoles more than r²SCAN's do, so it probably exaggerates differences between layers. The slab's free faces can set its gap. The melt's height is fixed by an assumed volume for each oxide, which the added thickness mostly repeats.", "note": "This is one small glass. Its step scatters from glass to glass by 0.6 to 1.2 V, depending on the layer, so only the mean of many is a prediction. A state's shares are as the DFT code divides it among the atoms, and another division would give other shares.", "zero_of_the_shifts": "The blank only adds HfO₂ to HfO₂, which should shift nothing, yet its vacuum step lies 0.26 ± 0.05 V from that of the stack with no layer, for an unknown cause. So the zero of these shifts is unsure by about that much, and those from the blank were mostly more negative than the measured ones.", "threshold_shift_of_all_cells_V": {"mean": -0.872, "standard_error": 0.078, "cells": 122, "mean_from_the_stack_with_no_layer": -0.612}, "r2SCAN": {"vacuum_step_hafnia_less_silica_eV": 0.622, "slab_gap_eV": 2.307, "highest_filled_state_shares": {"O": 0.44, "Si": 0.01, "Hf": 0.01, "Be": 0.0, "Ag": 0.54}, "lowest_empty_state_shares": {"O": 0.4, "Si": 0.05, "Hf": 0.02, "Be": 0.01, "Ag": 0.53}, "threshold_shift_V": -1.169, "largest_force_left_eV_per_angstrom": 0.103, "dopants": {"Ag": {"effective_coordination_number": 2.45, "oxygen_bond_angstrom": 2.225, "share_of_its_oxygens_on_Si": 0.82, "share_of_its_oxygens_on_Hf": 0.36}, "Be": {"effective_coordination_number": 2.77, "oxygen_bond_angstrom": 1.556, "share_of_its_oxygens_on_Si": 0.5, "share_of_its_oxygens_on_Hf": 0.5}}, "Si_O_Si_bridges": 42, "oxygens_on_one_Si": 12, "O_O_bonds": 0}, "structure_from_the_learned_potentials": {"cell_angstrom": [10.5, 10.5, 28.0], "elements": "O O Si Si O O O O O Si O O O Si Si Si O O Si O Si O O Si O Si O Si O O O O O O O Si Si O Si O Si Si Si O O O Si Si O Si O O O O Si O O Si O O O O O O Si O O O O O Si O Hf O O O O Hf Hf Hf O O O O O Hf O Hf O Hf O O O O Hf Hf O O Hf O O O Hf Hf Hf O O O O Hf O O Hf O O Hf Hf O O O O O O O O Hf O Hf O O O O Hf O O O Hf Hf O Hf O O Hf O O O O Be O O Ag Ag Ag Ag Ag Ag Be", "tags": "0101110001010011111010110011101101100000001000010100000110111011010100112212122211112121211122221212111212221122211211221221111211121221222112121111111111111", "positions_angstrom": [[4.548, 9.423, 6.165], [9.883, 3.37, 9.341], [1.286, 8.733, 8.774], [0.67, 2.347, 9.698], [3.819, 1.161, 13.332], [0.255, 1.31, 10.839], [8.358, 1.677, 8.336], [8.595, 7.397, 7.629], [8.01, 4.345, 7.441], [4.735, 5.595, 9.987], [7.079, 8.586, 5.676], [9.992, 9.415, 11.957], [4.397, 6.359, 8.552], [4.321, 5.8, 7.056], [3.82, 7.648, 14.355], [2.835, 10.386, 13.69], [8.333, 7.874, 10.196], [6.05, 5.26, 14.541], [7.663, 5.339, 14.63], [0.946, 1.65, 8.318], [9.27, 7.118, 9.086], [2.76, 8.645, 8.087], [5.961, 1.482, 9.565], [3.723, 2.555, 12.532], [8.089, 6.135, 5.449], [7.242, 4.876, 6.096], [5.916, 6.461, 10.687], [4.66, 2.502, 9.525], [3.362, 8.881, 13.346], [6.336, 0.711, 5.194], [9.201, 5.346, 17.265], [3.321, 5.396, 10.824], [6.229, 2.314, 7.233], [3.848, 6.156, 13.66], [2.316, 3.422, 12.469], [0.662, 1.818, 6.707], [0.393, 9.435, 6.1], [3.767, 2.085, 8.167], [6.037, 2.273, 5.635], [2.039, 2.406, 6.131], [8.977, 3.139, 7.904], [6.831, 1.205, 8.233], [0.678, 10.294, 11.396], [0.237, 0.528, 5.801], [6.647, 10.227, 7.612], [4.456, 2.57, 5.494], [3.451, 2.866, 6.75], [6.88, 7.831, 11.036], [1.895, 8.942, 5.658], [2.057, 4.42, 11.188], [9.952, 2.892, 6.622], [6.951, 3.549, 5.124], [3.434, 4.455, 7.032], [9.718, 8.455, 5.506], [8.378, 7.651, 6.041], [4.031, 2.151, 10.971], [1.894, 3.363, 9.932], [3.227, 8.516, 6.513], [6.103, 9.142, 10.544], [9.434, 7.319, 18.655], [1.642, 0.17, 12.628], [3.613, 6.975, 6.185], [4.744, 3.62, 13.163], [5.147, 4.058, 9.546], [6.135, 9.835, 6.115], [7.876, 6.83, 15.378], [0.512, 7.299, 8.951], [9.097, 5.615, 9.505], [0.296, 9.447, 7.713], [5.799, 5.492, 6.49], [4.531, 4.802, 14.314], [1.478, 9.57, 10.14], [1.653, 0.155, 21.347], [5.488, 8.909, 20.867], [8.556, 9.777, 15.754], [0.285, 0.158, 22.819], [6.747, 0.112, 13.988], [9.49, 1.904, 22.447], [1.652, 7.155, 21.345], [9.49, 8.903, 22.449], [1.174, 8.944, 17.211], [9.493, 3.677, 19.018], [1.367, 0.24, 19.147], [3.686, 9.266, 17.897], [5.533, 7.158, 22.826], [2.635, 7.368, 17.499], [8.345, 0.154, 22.875], [2.765, 3.602, 17.323], [2.765, 1.905, 21.063], [7.8, 6.888, 17.502], [6.813, 7.313, 19.274], [1.313, 2.044, 17.081], [0.286, 7.157, 22.82], [8.345, 3.655, 22.874], [4.237, 8.903, 22.45], [6.902, 7.155, 21.352], [1.428, 7.207, 19.234], [0.238, 5.41, 20.862], [2.371, 0.204, 17.201], [8.013, 1.905, 21.063], [4.424, 6.814, 18.266], [6.342, 0.155, 19.059], [7.993, 3.672, 17.551], [1.652, 3.655, 21.346], [5.454, 8.698, 18.729], [8.344, 7.154, 22.876], [5.533, 0.156, 22.824], [8.014, 5.406, 21.062], [2.427, 0.06, 15.218], [5.398, 2.128, 18.737], [8.015, 8.904, 21.063], [5.534, 3.656, 22.826], [4.237, 5.404, 22.452], [1.732, 5.439, 17.352], [1.492, 3.609, 19.149], [4.238, 1.903, 22.452], [7.824, 0.279, 17.338], [5.252, 8.122, 14.906], [0.238, 8.909, 20.863], [5.487, 5.409, 20.868], [7.176, 7.941, 12.637], [0.285, 3.656, 22.818], [3.092, 3.656, 22.874], [6.781, 8.798, 17.176], [9.088, 1.926, 17.224], [0.042, 1.96, 18.694], [3.729, 1.65, 17.693], [6.902, 0.154, 21.352], [6.574, 5.314, 17.563], [4.388, 4.017, 18.428], [6.865, 3.396, 19.256], [3.093, 0.154, 22.874], [7.053, 8.746, 14.54], [0.238, 1.91, 20.861], [2.766, 8.905, 21.059], [2.792, 7.491, 15.566], [9.489, 5.404, 22.448], [6.901, 3.655, 21.352], [5.486, 1.91, 20.868], [0.154, 5.396, 18.706], [9.244, 10.462, 18.74], [3.092, 7.154, 22.873], [0.052, 8.943, 18.836], [2.765, 5.405, 21.061], [8.027, 3.922, 15.408], [8.577, 5.355, 13.295], [6.576, 1.936, 17.112], [10.032, 4.78, 10.216], [3.693, 4.191, 15.57], [0.575, 5.033, 11.314], [9.781, 3.524, 13.287], [9.689, 9.993, 14.006], [4.384, 9.02, 9.474], [6.075, 0.331, 11.967], [9.575, 7.231, 12.6], [7.372, 2.039, 14.52], [5.189, 5.398, 18.362]]}, "structure_after_r2SCAN": {"cell_angstrom": [10.5, 10.5, 28.0], "elements": "O O Si Si O O O O O Si O O O Si Si Si O O Si O Si O O Si O Si O Si O O O O O O O Si Si O Si O Si Si Si O O O Si Si O Si O O O O Si O O Si O O O O O O Si O O O O O Si O Hf O O O O Hf Hf Hf O O O O O Hf O Hf O Hf O O O O Hf Hf O O Hf O O O Hf Hf Hf O O O O Hf O O Hf O O Hf Hf O O O O O O O O Hf O Hf O O O O Hf O O O Hf Hf O Hf O O Hf O O O O Be O O Ag Ag Ag Ag Ag Ag Be", "tags": "0101110001010011111010110011101101100000001000010100000110111011010100112212122211112121211122221212111212221122211211221221111211121221222112121111111111111", "positions_angstrom": [[4.548, 9.423, 6.165], [9.891, 3.384, 9.34], [1.286, 8.733, 8.774], [0.706, 2.394, 9.681], [4.055, 1.194, 13.219], [0.381, 1.364, 10.854], [8.358, 1.677, 8.336], [8.595, 7.397, 7.629], [8.01, 4.345, 7.441], [4.794, 5.598, 9.973], [7.079, 8.586, 5.676], [10.135, 9.455, 11.863], [4.397, 6.359, 8.552], [4.321, 5.8, 7.056], [4.14, 7.64, 14.147], [3.135, 10.356, 13.522], [8.344, 7.945, 10.147], [6.435, 5.122, 14.28], [8.036, 5.303, 14.349], [0.946, 1.65, 8.318], [9.272, 7.128, 9.09], [2.76, 8.645, 8.087], [5.979, 1.486, 9.564], [3.837, 2.577, 12.42], [8.089, 6.135, 5.449], [7.242, 4.876, 6.096], [5.985, 6.466, 10.645], [4.687, 2.506, 9.492], [3.732, 8.89, 13.118], [6.336, 0.711, 5.194], [9.713, 5.341, 17.01], [3.38, 5.42, 10.8], [6.229, 2.314, 7.233], [4.258, 6.176, 13.416], [2.412, 3.44, 12.44], [0.662, 1.818, 6.707], [0.393, 9.435, 6.1], [3.767, 2.085, 8.167], [6.037, 2.273, 5.635], [2.039, 2.406, 6.131], [8.977, 3.139, 7.904], [6.831, 1.205, 8.233], [0.828, 10.348, 11.355], [0.237, 0.528, 5.801], [6.647, 10.227, 7.612], [4.456, 2.57, 5.494], [3.451, 2.866, 6.75], [6.931, 7.839, 11.048], [1.895, 8.942, 5.658], [2.125, 4.44, 11.148], [9.952, 2.892, 6.622], [6.951, 3.549, 5.124], [3.434, 4.455, 7.032], [9.718, 8.455, 5.506], [8.378, 7.651, 6.041], [3.958, 2.127, 10.861], [1.924, 3.42, 9.87], [3.227, 8.516, 6.513], [6.091, 9.145, 10.624], [9.943, 7.29, 18.433], [1.888, 0.135, 12.52], [3.613, 6.975, 6.185], [4.941, 3.655, 12.845], [5.188, 4.058, 9.516], [6.135, 9.835, 6.115], [8.251, 6.76, 15.138], [0.512, 7.299, 8.951], [9.098, 5.635, 9.536], [0.296, 9.447, 7.713], [5.799, 5.492, 6.49], [4.888, 4.795, 14.051], [1.574, 9.615, 10.079], [2.193, 0.137, 21.092], [6.028, 8.891, 20.613], [9.111, 9.534, 15.754], [0.825, 0.14, 22.565], [7.148, 0.083, 14.145], [10.03, 1.886, 22.192], [2.192, 7.137, 21.091], [10.03, 8.885, 22.195], [1.67, 8.923, 17.004], [10.016, 3.662, 18.757], [1.884, 0.223, 18.906], [4.176, 9.222, 17.653], [6.073, 7.14, 22.571], [3.112, 7.346, 17.235], [8.885, 0.136, 22.62], [3.249, 3.568, 17.114], [3.305, 1.887, 20.808], [8.314, 6.868, 17.266], [7.329, 7.303, 19.004], [1.812, 2.024, 16.851], [0.826, 7.14, 22.565], [8.885, 3.637, 22.619], [4.777, 8.885, 22.196], [7.442, 7.137, 21.097], [1.948, 7.194, 18.974], [0.778, 5.392, 20.608], [2.872, 0.18, 17.021], [8.553, 1.887, 20.808], [4.928, 6.781, 17.968], [6.876, 0.115, 18.78], [8.509, 3.66, 17.311], [2.193, 3.637, 21.091], [5.927, 8.652, 18.483], [8.884, 7.136, 22.622], [6.073, 0.139, 22.569], [8.554, 5.388, 20.808], [2.776, -0.035, 15.052], [5.913, 2.124, 18.487], [8.556, 8.886, 20.809], [6.074, 3.639, 22.571], [4.777, 5.386, 22.197], [2.226, 5.411, 17.118], [2.016, 3.587, 18.907], [4.778, 1.886, 22.198], [8.332, 0.271, 17.146], [5.519, 8.092, 14.822], [0.778, 8.891, 20.608], [6.027, 5.392, 20.614], [7.32, 7.91, 12.617], [0.825, 3.638, 22.563], [3.632, 3.638, 22.619], [7.157, 8.726, 16.861], [9.593, 1.896, 16.962], [0.543, 1.939, 18.456], [4.245, 1.622, 17.456], [7.442, 0.136, 21.097], [7.093, 5.294, 17.298], [4.911, 3.996, 18.151], [7.39, 3.384, 19.002], [3.633, 0.136, 22.62], [7.364, 8.683, 14.586], [0.778, 1.892, 20.606], [3.306, 8.887, 20.805], [3.037, 7.431, 15.276], [10.029, 5.387, 22.193], [7.441, 3.637, 21.097], [6.026, 1.892, 20.613], [0.667, 5.389, 18.46], [9.757, 10.484, 18.542], [3.632, 7.136, 22.618], [0.535, 8.924, 18.6], [3.305, 5.387, 20.806], [8.525, 3.932, 15.149], [8.888, 5.324, 12.984], [7.087, 1.94, 16.87], [10.023, 4.804, 10.28], [4.08, 4.172, 15.308], [0.655, 5.064, 11.277], [10.35, 3.633, 13.446], [10.073, 9.755, 13.966], [4.319, 9.055, 9.62], [6.381, 0.23, 12.132], [9.804, 7.272, 12.454], [7.856, 2.038, 14.349], [5.699, 5.376, 18.064]]}, "run_times": ["melt and quench of 2 cells with the learned potential PET-MAD, 64 runs (157 atoms): 2,013 to 5,368 s each on 4 vCPUs (AMD EPYC, Intel Xeon).", "r²SCAN relaxation, 124 runs (157 atoms): 107 to 749 s each on 16 vCPUs (AMD EPYC, Intel Xeon).", "HSE06 single point, 4 runs (157 atoms): 592 to 692 s each on 16 vCPUs (AMD EPYC)."]}